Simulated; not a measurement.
{"formula": "CsRb2ZnH5", "space_group": "I4/mcm", "property": "relaxed structure and formation energy", "method": {"name": "r²SCAN", "program": "dft", "known_error": "On compounds other than oxides and halides in our tests, it missed measured formation enthalpies by 0.06 eV per atom and volumes by 1.6% on average. Its competing phases and elements may have used any of our builds. Put on one zero, their energies agreed within 0.13 meV per atom in nine of ten, but about one magnetic run in fifty ended in another state."}, "notes": ["A learned potential took the relaxation's first steps, and DFT finished it. No distortion of lower symmetry was looked for, except any that an order of spins or orbitals brings, so the crystal may be unstable against one.", "The hull is built from a list of measured and predicted phases of these elements, in the same method. Most of those were relaxed by a learned potential and then loosely by DFT, which in a few left the potential's cell as it was.", "The formation energy leaves out zero-point energy, which matters with so much hydrogen.", "A label such as H1 counts that element's sites, in the structure's order.", "The formation energy is relative to bcc Cs, bcc Rb, hcp Zn and H₂ molecules.", "Our list of phases has no other structure of this formula, so none was compared.", "The gap in r²SCAN is typically 20 to 30% too narrow, by our tests."], "values": {"formation_energy_eV_per_atom": -0.315, "energy_above_hull_meV_per_atom": 2, "cohesive_energy_eV_per_atom": 2.02, "band_gap_eV": 3.28, "gap_is_direct": true, "least_direct_gap_eV": 3.28, "density_g_per_cm3": 3.32, "volume_Å3_per_atom": 20.82, "magnetic_order": "none", "dimensions_of_bonding": 3, "is_polar": false, "nearest_neighbours_Å": {"Zn–H": 1.66, "Rb–H": 2.92, "Cs–H": 2.97}, "neighbours": {"Cs": "10 H (2 at 2.97 and 8 at 3.33 Å)", "Rb": "8 H (2 at 2.92, 2 at 3.03 and 4 at 3.11 Å)", "Zn": "4 H at 1.66 Å [ZnH₄ tetrahedron]", "H1": "4 Rb at 2.92 Å and 2 Cs at 2.97 Å", "H2": "1 Zn at 1.66 Å, 3 Rb (1 at 3.03 and 2 at 3.11 Å) and 2 Cs at 3.33 Å"}, "shortest_distances_of_other_pairs_Å": {"Rb–Zn": 3.58, "Cs–Zn": 3.97}, "lowest_mixture_of_other_formulas": [{"formula": "Rb3ZnH5", "space_group": "I4/mcm", "share_of_atoms": 0.5, "formation_energy_eV_per_atom": -0.31, "structure_is_from": "the Materials Project"}, {"formula": "Cs2ZnH4", "space_group": "Pnma", "share_of_atoms": 0.389, "formation_energy_eV_per_atom": -0.343, "structure_is_from": "the Materials Project"}, {"formula": "RbH", "space_group": "Fm-3m", "share_of_atoms": 0.111, "formation_energy_eV_per_atom": -0.257, "structure_is_from": "the Materials Project"}], "energy_above_that_mixture_meV_per_atom": 2}, "structure": {"cell": {"a": 7.938, "c": 11.892}, "sites": [["Cs", "4a", 0, 0, 0.25], ["Rb", "8h", 0.1782, 0.6782, 0], ["Zn", "4b", 0, 0.5, 0.25], ["H", "4c", 0, 0, 0], ["H", "16l", 0.1179, 0.6179, 0.3337]], "relaxed_in": "r²SCAN", "before_relaxation": {"source": "a calculated one from the Alexandria database", "space_group": "I4/mcm", "cell": {"a": 7.96, "c": 11.97}, "sites": [["Cs", "4a", 0, 0, 0.25], ["Rb", "8h", 0.1787, 0.6787, 0], ["Zn", "4b", 0, 0.5, 0.25], ["H", "4c", 0, 0, 0], ["H", "16l", 0.1189, 0.6189, 0.3342]]}}, "notes_on_the_results": {"notes": ["No moments survive from a start with parallel spins.", "The band gap is direct, at Γ."]}, "run_times": {"relaxation_and_ground_state": ["The learned potential PET-MAD, first guess at the structure, which DFT may not use (18 atoms): 9 s on 4 vCPUs (AMD EPYC).", "r²SCAN single point, 2 runs (18 atoms): 12 s (5×5×5 k-mesh) and 17 s (3×3×3 k-mesh, spin-polarised) on 4 vCPUs (Intel Xeon).", "r²SCAN relaxation (18 atoms, 3×3×3 k-mesh, 5 steps): 9 s on 4 vCPUs (AMD EPYC).", "r²SCAN single point with band energies, 2 runs (18 atoms, 3×3×3 k-mesh): 10 s (bands at 3 k-points) and 22 s (bands at 29 k-points) on 4 vCPUs (Intel Xeon).", "Together these used 5.3 vCPU-minutes."]}}